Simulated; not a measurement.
{"formula": "Ag3IrF7", "space_group": "Cm", "property": "magnetic ordering temperature, exchange couplings and magnons", "method": {"name": "r²SCAN fit to collinear orders' energies, with a classical Monte Carlo", "program": "The DFT code and UppASD 6.0.2", "known_error": "On insulators in our tests, it came within a quarter of the measured ordering temperature for 8 of 17, and was mostly too high."}, "notes": ["These values belong to the calculated collinear order, which may well not be the real one, and another order would have others.", "The couplings are from the energies of collinear orders, with the relaxed crystal held. 10 runs were made, in cells of up to 22 atoms. The k-meshes have 60 to 72 points.", "The model leaves out anisotropy, which can hold a collinear order against a small gain.", "The Curie–Weiss temperature is much rougher than an ordering temperature, and can have the wrong sign where couplings compete.", "A coupling's neighbours are the number of such pairs that an atom of its first site has, on average.", "With the same couplings, quantum spins S would have mean-field and Curie–Weiss temperatures (S + 1)/S times as large as these classical ones.", "The values leave out spin–orbit coupling.", "The remaining notes are on the crystal's structure and ground state.", "The ground state's two gaps alone don't show whether spin–orbit coupling has inverted the bands.", "The magnetic orders were compared without spin–orbit coupling, which is strong on Ir, and can change which is lowest.", "r²SCAN can choose the wrong magnetic order, or give one to a crystal that really has none."], "caution": "Some of these results are doubtful; see the notes after them.", "values": {"curie_temperature_K": null, "mean_field_temperature_K": null, "curie_weiss_temperature_K": -0.12, "model_keeps_the_order": false, "magnon_bandwidth_meV": null, "mean_spins_with_what_they_induce_μB": {"Ir": 1.0}, "chief_couplings": [{"pair": "Ir–Ir", "distance_Å": 5.58, "neighbours": 4, "J_meV": -0.04}, {"pair": "Ir–Ir", "distance_Å": 5.94, "neighbours": 2, "J_meV": 0.05}, {"pair": "Ir–Ir", "distance_Å": 6.47, "neighbours": 4, "J_meV": 0.06}, {"pair": "Ir–Ir", "distance_Å": 7.39, "neighbours": 2, "J_meV": -0.09}, {"pair": "Ir–Ir", "distance_Å": 7.5, "neighbours": 2, "J_meV": -0.03}]}, "structure": {"cell": {"a": 8.263, "b": 7.497, "c": 5.935, "beta": 119.94}, "sites": [["Ag", "2a", 0, 0, 0], ["Ag", "4b", 0.0219, 0.2313, 0.4138], ["Ir", "2a", 0.5185, 0, 0.9295], ["F", "2a", 0.0332, 0, 0.6497], ["F", "2a", 0.3961, 0, 0.1457], ["F", "2a", 0.6548, 0, 0.7325], ["F", "4b", 0.1757, 0.3124, 0.1609], ["F", "4b", 0.3649, 0.1863, 0.7011]], "relaxed_in": "r²SCAN", "starting_structure": "a calculated one from the Alexandria database"}, "ground_state": {"method": "r²SCAN", "program": "dft", "energy_above_hull_meV_per_atom": 17, "magnetic_order": "ferromagnetic", "kind_of_order_is_decided_in_this_method": false}, "notes_on_the_results": {"notes": ["They are fitted to E = −Σ J e·e over pairs of unit vectors, so a positive J favours parallel spins. There are 5 couplings, out to 7.5 Å, which take in those of longer bonds. They have as many terms as there are energies, so nothing tests the fit. One of the orders lies 0.23 meV per spin below the calculated order.", "All of one atom's couplings add up to: Ir −0.03 meV.", "Cooled in UppASD, the model ends in another collinear order, 0.23 meV per spin below this order. In that state the Ir–Ir pairs at 5.58 Å that are parallel in this order have a mean cosine of −1.00, and the Ir–Ir pairs at 7.39 Å that are parallel in this order have a mean cosine of −1.00.", "In a classical Monte Carlo (UppASD) the cooled state orders at 1.0 K, against 1.6 K in mean field. Since that state isn't the collinear order that was calculated, neither of its temperatures is given as a value. In one direction the order has next to no stiffness, so the Monte Carlo's figure depends much on the shape of the sample that was simulated, and isn't given as a value.", "The remaining notes are on the crystal's structure and ground state.", "The magnetic order is undecided, since the lowest states are too close to rank with confidence.", "The gap depends on the order: in r²SCAN and on the same k-points, another state, with opposed spins and no net moment, has a gap that is 0.10 eV wider.", "Without a U, the gap in r²SCAN of a compound with moments on an open d shell can be several times too narrow.", "Spin–orbit coupling takes the ground state's largest spin moment from 0.47 to 0.31 μB."]}, "run_times": {"this_property": ["r²SCAN single point, 10 runs (22 atoms, spin-polarised): from 18 s (64 k-points) to 2.3 min (72 k-points) on 16 vCPUs (AMD EPYC), summing to 6.8 min.", "UppASD, classical Heisenberg Monte Carlo temperature scan with the model's ground state (1 spin and 7 couplings per cell, supercells of some thousands of spins): 43 s on 16 vCPUs (AMD EPYC).", "Together these used 2.0 vCPU-hours."]}}